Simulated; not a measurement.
{"formula": "La4GeSeS2", "space_group": "P2/m", "property": "band gap", "method": {"name": "HSE06, without phonons or spin–orbit coupling", "program": "dft", "known_error": "In our tests HSE06 closed several narrow gaps, of up to 0.3 eV, and an optical one of 0.75 eV. A zero can also be false where the real crystal has a lower symmetry."}, "notes": ["The calculation keeps the crystal's symmetry, so it could miss a gap that needs orbitals or charges to order, or atoms to pair."], "structure": {"cell": {"a": 7.345, "b": 4.276, "c": 7.407, "beta": 109.57}, "sites": [["La", "2m", 0.2566, 0, 0.758], ["La", "2n", 0.2535, 0.5, 0.247], ["Ge", "1a", 0, 0, 0], ["Se", "1f", 0, 0.5, 0.5], ["S", "1e", 0.5, 0.5, 0], ["S", "1g", 0.5, 0, 0.5]], "relaxed_in": "r²SCAN+rVV10", "starting_structure": "a calculated one from the Alexandria database"}, "values": {"band_gap_eV": 0.0}, "ground_state": {"method": "r²SCAN+rVV10", "program": "dft", "energy_above_hull_meV_per_atom": 15, "band_gap_eV": 0.0, "magnetic_order": "none"}, "run_times": {"this_property": ["HSE06 single point with band energies (8 atoms, 80 k-points, bands at 10 k-points): 4.3 min on 16 vCPUs (AMD EPYC)."]}}